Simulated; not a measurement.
{"formula": "MgHf2C", "space_group": "R-3m", "property": "relaxed structure and formation energy", "method": {"name": "r²SCAN", "program": "dft", "known_error": "On alloys and other crystals with few anions or none in our tests, it missed measured formation enthalpies by 0.05 eV per atom and volumes by 1.5% on average. Its competing phases and elements may have used any of our builds. Put on one zero, their energies agreed within 0.13 meV per atom in nine of ten, but about one magnetic run in fifty ended in another state."}, "notes": ["A learned potential took the relaxation's first steps, and DFT finished it. No distortion of lower symmetry was looked for, except any that an order of spins or orbitals brings, so the crystal may be unstable against one.", "The values with spin–orbit coupling rest on a further run, with no atom moved. All the others leave it out.", "The hull is built from a list of measured and predicted phases of these elements, in the same method. Most of those were relaxed by a learned potential and then loosely by DFT, which in a few left the potential's cell as it was.", "In our tests the cohesive energies of 22 transition metals missed by 0.4 eV per atom on average, and a compound carries its elements' errors in proportion.", "The states at the Fermi level are averaged over about 0.1 eV.", "Our list of phases has no other structure of this formula, so none was compared."], "values": {"formation_energy_eV_per_atom": -0.554, "energy_above_hull_meV_per_atom": 29, "cohesive_energy_eV_per_atom": 6.07, "band_gap_eV": 0.0, "states_at_fermi_level_per_eV_per_atom": 0.49, "unenhanced_sommerfeld_coefficient_mJ_per_K2_per_mol_of_atoms": 1.16, "density_g_per_cm3": 9.06, "volume_Å3_per_atom": 18.03, "magnetic_order": "none", "formation_energy_with_spin_orbit_eV_per_atom": -0.556, "band_gap_with_spin_orbit_eV": 0.0, "states_at_fermi_level_with_spin_orbit_per_eV_per_atom": 0.51, "dimensions_of_bonding": 3, "is_polar": false, "nearest_neighbours_Å": {"Hf–C": 2.26, "Mg–Hf": 3.25}, "neighbours": {"Mg": "6 Hf at 3.25 Å and 6 Mg at 3.27 Å [cuboctahedron]", "Hf": "3 C at 2.26 Å, 9 Hf (3 at 3.11 and 6 at 3.27 Å) and 3 Mg at 3.25 Å", "C": "6 Hf at 2.26 Å [CHf₆ octahedron]"}, "lowest_mixture_of_other_formulas": [{"formula": "Hf3C2", "space_group": "Fddd", "share_of_atoms": 0.625, "formation_energy_eV_per_atom": -0.929, "structure_is_from": "Alexandria"}, {"formula": "MgHf", "space_group": "P4/nmm", "share_of_atoms": 0.25, "formation_energy_eV_per_atom": -0.007, "structure_is_from": "Alexandria"}, {"formula": "Mg", "share_of_atoms": 0.125}], "energy_above_that_mixture_meV_per_atom": 29}, "structure": {"cell": {"a": 3.275, "c": 23.297}, "sites": [["Mg", "3a", 0, 0, 0], ["Hf", "6c", 0, 0, 0.2197], ["C", "3b", 0, 0, 0.5]], "relaxed_in": "r²SCAN", "before_relaxation": {"source": "a calculated one from the Alexandria database", "space_group": "R-3m", "cell": {"a": 3.284, "c": 23.348}, "sites": [["Mg", "3a", 0, 0, 0], ["Hf", "6c", 0, 0, 0.2196], ["C", "3b", 0, 0, 0.5]]}}, "notes_on_the_results": {"notes": ["Through its 3 C, Hf shares edges with 3 Hf, and corners with 9 Hf (Hf–C–Hf 93 to 180°). That count leaves out Mg.", "The formation energy is relative to hcp Mg, hcp Hf and graphite.", "No lower state came from starting with parallel spins."]}, "run_times": {"relaxation_and_ground_state": ["The learned potential PET-MAD, first guess at the structure, which DFT may not use (4 atoms): 19 s on 4 vCPUs (AMD EPYC).", "r²SCAN single point, 4 runs (4 atoms): from 4 s (512 k-points, light settings) to 7 s (121 k-points, spin-polarised) on 4 vCPUs (AMD EPYC), summing to 23 s.", "r²SCAN relaxation (4 atoms, 675 k-points, 6 steps): 9 s on 4 vCPUs (AMD EPYC).", "r²SCAN relaxation (4 atoms, 3,200 k-points, 5 steps): 10 s on 16 vCPUs (AMD EPYC).", "r²SCAN single point with band energies (4 atoms, 722 k-points, bands at 319 k-points): 10 s on 4 vCPUs (AMD EPYC).", "r²SCAN single point with density of states (4 atoms, 2,700 k-points): 15 s on 4 vCPUs (AMD EPYC).", "r²SCAN+SOC single point with density of states (4 atoms, 2,700 k-points): 14 s on 16 vCPUs (AMD EPYC).", "Together these used 11 vCPU-minutes."]}}